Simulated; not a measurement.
{"formula": "Ni2Pd3Pt2", "space_group": "C2/m", "property": "magnetic ground state among collinear orders", "method": {"name": "r²SCAN", "program": "dft", "known_error": "On metals of V to Ni other than oxides and halides in our tests, it told rightly whether a magnet has a net moment or is an antiferromagnet in 82 of 96, made strong magnets' net moments 14% too large on average, and gave moments to 13 of 22 that have no magnetic order. Its competing phases and elements may have used any of our builds. Put on one zero, their energies agreed within 0.13 meV per atom in nine of ten, but about one magnetic run in fifty ended in another state."}, "notes": ["The moments are spins alone, and a site's is that within a sphere whose radius is about 0.4 of its atom's shortest bond.", "A label such as Pd1 counts that element's sites, in the structure's order.", "The values with spin–orbit coupling rest on a further run, with no atom moved and the spins started along c. All the others leave it out.", "Moments that are too large can reverse the polarisation's sign, as they do in iron.", "In our tests r²SCAN made most magnetic metals' net moments too large, a few by over half. A weak moment can be several times too large, and even a large one may not be real."], "caution": "Some of these results are doubtful; see the notes after them.", "values": {"magnetic_order": "ferromagnetic", "kind_of_order_is_decided_in_this_method": true, "net_moment_μB_per_formula_unit": 3.75, "magnetisation_T": 0.44, "site_moments_μB": {"Ni": 1.16, "Pd1": 0.31, "Pd2": 0.27, "Pt": 0.39}, "spin_polarisation_at_fermi_level_percent": -44, "with_spin_orbit": {"sizes_of_spin_moments_μB": {"Ni": 1.13, "Pd": 0.26, "Pt": 0.37}, "net_spin_moment_μB_per_formula_unit": 3.56}, "without_it_on_the_same_k_points": {"sizes_of_spin_moments_μB": {"Ni": 1.16, "Pd": 0.28, "Pt": 0.39}, "net_spin_moment_μB_per_formula_unit": 3.75}, "list_of_orders": [{"order": "parallel spins", "energy_meV_per_magnetic_atom": 0}, {"order": "spins opposed in none of the Ni–Ni pairs at 2.76 Å, none at 3.76 Å and all at 4.70 Å", "energy_meV_per_magnetic_atom": 34}, {"order": "spins opposed in none of the Ni–Ni pairs at 2.76 Å, all at 3.76 Å and none at 4.70 Å", "energy_meV_per_magnetic_atom": 38}, {"order": "spins opposed in all of the Ni–Ni pairs at 2.76 Å, none at 3.76 Å and none at 4.70 Å", "energy_meV_per_magnetic_atom": 52}]}, "structure": {"cell": {"a": 8.45, "b": 3.861, "c": 6.127, "beta": 100.1}, "sites": [["Ni", "4i", 0.2849, 0, 0.8548], ["Pd", "2a", 0, 0, 0], ["Pd", "4i", 0.143, 0, 0.433], ["Pt", "4i", 0.4202, 0, 0.2684]], "relaxed_in": "r²SCAN", "starting_structure": "a calculated one from the Alexandria database"}, "ground_state": {"method": "r²SCAN", "program": "dft", "energy_above_hull_meV_per_atom": 35}, "notes_on_the_results": {"notes": ["By their coarse meshes of k-points, the list's energies can be several meV off.", "The polarisation is averaged over about 0.1 eV, and is negative since it favours the minority spin.", "This is the lowest state found from 15 collinear starts. The list's distances and energies, per Ni, are from rougher runs with fewer k-points, on the structure relaxed from parallel spins. With the two compared states relaxed and with the full k-points, the best other state lies 33 meV per Ni higher. The list leaves out further states, from +53 up."]}}